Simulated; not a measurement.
{"formula": "ZrTi2Co9", "space_group": "R-3m", "property": "plasma frequency and Fermi velocity", "method": {"name": "r²SCAN", "program": "The DFT code and BoltzTraP2 26.3.1", "known_error": "In our tests on 28 metals, its plasma frequencies missed the measured ones by 13% in the median and were mostly too high, most of all in the magnets Fe and FeSn, at 1.7 and 2.6 times the measured."}, "notes": ["BoltzTraP2 interpolated the bands from 1030 irreducible k-points. The sums over the Fermi surface are at 300 K, without spin–orbit coupling. The plasma frequency is Drude's, unscreened. All electrons are taken to have one mean free path λ, which isn't calculated. Correlations that make electrons heavier are left out.", "These are the figures of the magnetic order that is given, and can change much with that order.", "The remaining notes are on the crystal's structure and ground state.", "r²SCAN puts the magnetic metals Cr, Fe and Co too low in energy beside many of their compounds, so one that has been made can seem unstable, most of all where that element is among its competing phases.", "r²SCAN can give a metal moments that are too large, or that the real one lacks, and can choose the wrong order."], "caution": "The crystal's structure or ground state is in some doubt; see the notes after the results.", "structure": {"cell": {"a": 4.754, "c": 23.136}, "sites": [["Zr", "3a", 0, 0, 0], ["Ti", "6c", 0, 0, 0.1419], ["Co", "3b", 0, 0, 0.5], ["Co", "6c", 0, 0, 0.3353], ["Co", "18h", 0.1634, 0.8366, 0.2478]], "relaxed_in": "r²SCAN", "starting_structure": "a calculated one from the Alexandria database"}, "values": {"plasma_frequency_eV": 2.79, "rms_fermi_velocity_1e5_m_per_s": 1.91, "resistivity_times_mean_free_path_1e-16_ohm_m2": 14.8, "lowest_plasma_frequency_eV": 2.7, "highest_plasma_frequency_eV": 2.94, "resistivity_times_mean_free_path_along_best_axis_1e-16_ohm_m2": 14.3, "resistivity_times_mean_free_path_along_worst_axis_1e-16_ohm_m2": 15.1, "spin_polarisation_of_current_percent": 41}, "ground_state": {"method": "r²SCAN", "program": "dft", "energy_above_hull_meV_per_atom": 50, "magnetic_order": "ferrimagnetic"}, "notes_on_the_results": {"notes": ["The plasma frequency is 2.70 eV in the ab plane and 2.94 along c, with a root mean square of 2.79.", "The resistivity times λ is 15.1 × 10⁻¹⁶ Ω m² in the ab plane and 14.3 along c, with a harmonic mean of 14.8.", "The mean plasma frequency is 2.34 eV for the majority spin and 1.51 eV for the minority spin, which add in squares. In these sums the two spins have 0.26 and 0.76 states per eV and atom, with root-mean-square velocities of 3.18 and 1.20 × 10⁵ m/s. With one relaxation time, the current's spin polarisation is 41%, in favour of the majority spin.", "The remaining notes are on the crystal's structure and ground state.", "Learned potentials relaxed some other structures of this formula and put them higher, and DFT didn't calculate them, so one may still be lower."]}, "run_times": {"this_property": ["r²SCAN single point with band energies, 10 runs (12 atoms, 784 k-points, spin-polarised): from 25 s (bands at 58 k-points) to 55 s (bands at 343 k-points) on 16 vCPUs (AMD EPYC), summing to 7.0 min.", "BoltzTraP2, band interpolation and Boltzmann transport, 4 runs (12 atoms, 28 bands): from 8 s (58 irreducible k-points) to 15 s (1,030 irreducible k-points) on 4 vCPUs (AMD EPYC), summing to 42 s.", "Together these used 1.9 vCPU-hours."]}}